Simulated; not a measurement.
{"formula": "Ba5(AsO4)3Cl", "space_group": "P6_3/m", "property": "lattice thermal conductivity", "of": {"temperature_K": 300}, "method": {"name": "the phonons' Boltzmann equation with three-phonon, four-phonon and isotope scattering, and wave-like tunnelling between branches, on forces from r²SCAN", "program": "The DFT code, phono3py 4.13 and FourPhonon 1.3, with our own scripts for the force constants", "known_error": "In our test of r²SCAN near 300 K on 7 crystals with such strongly damped phonons, it was typically a factor of 1.4 from the measured value, and mostly too low."}, "notes": ["The conductivity is a mean over directions, for the perfect lattice as it is at 0 K, whether or not that survives to this temperature.", "The force constants were fitted to the forces in 34 randomly displaced supercells, with Born charges found by perturbation theory with r²SCAN.", "The strongest bonds set the cubic forces' share, which says little of a loosely held atom.", "The carriers' medians are weighted by the heat that each mode carries, and that of the free path needn't be the product of the other two. These medians follow whichever modes still carry the heat, so more scattering can raise them.", "Branches are counted from the lowest at each wavevector.", "The phonons' mesh has 125 wavevectors, and a listed mode's share of the heat is that of all its equivalent wavevectors together. The modes nearest Γ also stand for the longer waves that the mesh misses, so their shares, and those of the lowest frequencies, depend on the mesh.", "Tunnelling between branches is in the conductivity, and is left out of the shares of the heat and of the medians.", "An element's sites are numbered in the order in which the structure lists them.", "Wavevectors q are in the reciprocal axes of the conventional cell.", "The remaining notes are on the crystal's structure and ground state.", "The gap in r²SCAN is typically 20 to 30% too narrow, by our tests."], "caution": "Some of these results are doubtful; see the notes after them.", "structure": {"cell": {"a": 10.588, "c": 7.754}, "sites": [["Ba", "4f", "1/3", "2/3", 0.0017], ["Ba", "6h", 0.0113, 0.2567, 0.25], ["As", "6h", 0.407, 0.3716, 0.25], ["O", "6h", 0.148, 0.6666, 0.25], ["O", "6h", 0.53, 0.1222, 0.25], ["O", "12i", 0.0937, 0.3564, 0.5739], ["Cl", "2b", 0, 0, 0]], "relaxed_in": "r²SCAN", "starting_structure": "a measured one from the Crystallography Open Database"}, "values": {"conductivity_W_per_m_K": 1.0, "conductivity_by_axis_W_per_m_K": {"a": 0.98, "b": 0.98, "c": 1.2}, "isotopically_pure_conductivity_W_per_m_K": 1.1, "conductivity_in_100_nm_grains_W_per_m_K": 0.88, "conductivity_by_axis_within_one_100_nm_grain_W_per_m_K": {"a": 0.81, "b": 0.81, "c": 1.0}, "frequency_below_which_heat_is_carried_in_100_nm_grains_cm-1": {"50%": 36, "90%": 117}, "percent_of_heat_by_the_lowest_three_branches_in_100_nm_grains": 78, "lattice_thermal_diffusivity_mm2_per_s": 0.57, "isochoric_heat_capacity_MJ_per_m3_K": 1.84, "heat_carriers": {"median_free_path_nm": 22, "median_speed_km_per_s": 2.2, "median_lifetime_ps": 9.8, "percent_of_heat_capacity_that_carries_half_the_heat": 0.38}, "frequency_below_which_heat_is_carried_cm-1": {"50%": 31, "90%": 94}, "percent_of_heat_by_frequency_cm-1": {"0 to 20": 18, "20 to 40": 41, "40 to 60": 26, "60 to 80": 2, "80 to 100": 4, "100 to 120": 2, "120 to 140": 1, "140 to 160": 1, "160 to 180": 1, "over 180": 4}, "percent_of_heat_by_branch": {"1": 29, "2": 28, "3": 26, "4": 1, "5": 1, "6": 0, "7 to 126": 15}, "modes_that_carry_the_most_heat": [{"branch": 3, "at": "q = (1/5, 0, 0)", "equivalent_wavevectors": 6, "frequency_cm-1": 30, "speed_km_per_s": 4.0, "lifetime_ps": 10, "percent_of_heat": 10.3}, {"branch": 1, "at": "q = (1/5, 0, 0)", "equivalent_wavevectors": 6, "frequency_cm-1": 17, "speed_km_per_s": 2.3, "lifetime_ps": 30, "percent_of_heat": 9.5}, {"branch": 2, "at": "q = (1/5, 0, 0)", "equivalent_wavevectors": 6, "frequency_cm-1": 18, "speed_km_per_s": 2.4, "lifetime_ps": 23, "percent_of_heat": 8.0}, {"branch": 3, "at": "q = (1/5, 0, 1/5)", "equivalent_wavevectors": 12, "frequency_cm-1": 50, "speed_km_per_s": 4.0, "lifetime_ps": 3.7, "percent_of_heat": 7.1}, {"branch": 3, "at": "q = (0, 0, 1/5)", "equivalent_wavevectors": 2, "frequency_cm-1": 42, "speed_km_per_s": 4.7, "lifetime_ps": 11, "percent_of_heat": 6.8}, {"branch": 1, "at": "q = (1/5, 0, 1/5)", "equivalent_wavevectors": 12, "frequency_cm-1": 26, "speed_km_per_s": 2.2, "lifetime_ps": 11, "percent_of_heat": 6.7}, {"branch": 2, "at": "q = (1/5, 0, 1/5)", "equivalent_wavevectors": 12, "frequency_cm-1": 27, "speed_km_per_s": 2.2, "lifetime_ps": 9.9, "percent_of_heat": 6.2}, {"branch": 2, "at": "q = (1/5, 1/5, 1/5)", "equivalent_wavevectors": 12, "frequency_cm-1": 36, "speed_km_per_s": 2.1, "lifetime_ps": 6.2, "percent_of_heat": 2.7}], "heat_capacity_weighted_anharmonic_linewidth_percent_of_frequency": 6.0, "cubic_forces_at_classical_thermal_displacements_percent_of_harmonic": 17, "four_phonon_percent_of_heat_carrying_phonons_scattering": 12, "tunnelling_percent_of_conductivity": 33}, "ground_state": {"method": "r²SCAN", "program": "dft", "energy_above_hull_meV_per_atom": 0, "magnetic_order": "none"}, "notes_on_the_results": {"notes": ["The conductivity would be 12% higher without four-phonon scattering, and unchanged in the relaxation-time approximation.", "Our own correction for the longest sound waves, which phono3py's mesh samples poorly, gives 16% of the conductivity.", "The grains' walls are taken to scatter every phonon. The conductivity in grains includes 0.34 W/(m K) of tunnelling, which was calculated again with the walls' scattering added to the modes' widths. The values by axis within one grain include tunnelling.", "Tunnelling isn't calculated again for the mean values without four-phonon scattering and with one isotope of each element, but is held at 0.34 W/(m K).", "By the fitted force constants, the lowest optical mode at Γ is 57 cm⁻¹, with 62% of its kinetic energy on Ba (34% on Ba1 and 28% on Ba2), 27% on O (19% on O3) and 11% on As; and the lowest mode of the waves that double the cell, at M, is 38 cm⁻¹, moving the atoms mostly perpendicular to c, with 64% of its kinetic energy on Ba (37% on Ba1 and 27% on Ba2), 19% on As and 17% on O. Under 40 cm⁻¹ the fit can be off by tens of cm⁻¹, and can hide a weak instability. A mode can be low because its atoms are heavy, so these shares needn't show which atom is held most loosely.", "At 300 K its phonons are strongly damped. Heat then also shifts their frequencies, which is left out, and can change the value by a third or more.", "A separate calculation of its harmonic spectrum, by frozen waves, found no imaginary mode at its own wavevectors."]}, "run_times": {"this_property": ["Drawing of randomly displaced supercells: 4 s on 4 vCPUs (Intel Xeon).", "r²SCAN single point, 38 runs: from 13 s (126 atoms, 2 k-points) to 95 s (210 atoms, 2 k-points) on 16 vCPUs (Intel Xeon), summing to 25 min.", "r²SCAN DFPT permittivity and Born charges with their ground state (42 atoms, 3×3×3 k-mesh, further k-points of its own for the field's response): 44 s on 16 vCPUs (Intel Xeon).", "phono3py and FourPhonon, phonon Boltzmann transport with three-phonon scattering and randomly sampled four-phonon processes, after a fit of force constants to given forces (42 atoms, 125 three-phonon q-points): 5.2 min on 16 vCPUs (AMD EPYC).", "Together these used 8.2 vCPU-hours."]}}